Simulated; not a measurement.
{"step": "CHCCCO* → CHCC* + CO*", "face": "Ir(100)", "about": "Part of a network of reactions for the thermal atomic layer deposition of Ir on itself. The slab was cut from the crystal at rev-vdW-DF2's lattice (a = 3.859 Å), and is 7.7 Å thick, with its lowest 60% of atoms held. In rev-vdW-DF2 its surface energy is 22% above that of the lowest face that was tried, (111). In rev-vdW-DF2's tests of this slab with Cl, CO and an adatom, a finer k-mesh than the energies' moved an energy of adsorption by up to 0.009 eV (0.5%), a wider cell (where the site was the same) by 0.02 eV (0.9%), and more held layers by 0.06 eV (3.3%), where the percentages are of those energies' mean size. This face is as it was cut. A real clean Ir(100) takes on a denser, nearly hexagonal top layer, which many adsorbates undo, and which wasn't calculated.", "method": "Plane-wave PAW DFT in our DFT code. rev-vdW-DF2 made the structures and vibrations, from starts that learned potentials proposed, and r²SCAN+rVV10, optB88-vdW and RPBE are single points on those structures. optB88-vdW is close kin to rev-vdW-DF2, so their agreement shows little, and RPBE has no dispersion, so it binds large fragments too weakly. A star marks what is adsorbed. Each fragment is alone in its cell on a clean face, where a film that grows is crowded and rough. Energies are electronic, with no zero-point energy unless they say so. The slab is Ir80, with its lowest 48 atoms held, in a cell of 1.19 nm² by 25 Å, with a dipole correction. Its k-mesh is 2×2 shifted for structures and 3×3 shifted for energies, which are extrapolated from a Gaussian smearing of 0.2 eV. Each energy had a search for lower electronic states. rev-vdW-DF2's also tested for a magnet, and the other methods have spin only where it found one. Wavenumbers are with the slab held still, so by the reduced mass the stretch of a bond to one of its atoms is too low, by up to about half where that atom is much the lighter. Reactants and products are each at their lowest found, and apart, from runs that aren't among those timed here. Atoms count as bonded within 1.22 times the sum of their covalent radii plus 0.1 Å, and hollows of different stacking aren't told apart.", "search": "The learned potential PET-MAD began 18 scans and 40 guesses with the bonds half made, and refined the lowest, which it also tried at 24 other places. Another learned potential climbed from 32 copies of the lowest tops. DFT tried 3 of the lowest paths, and a lower one may exist. Moves between sites and conformers are taken to be faster than the step. One calculator jumped between all these structures, which is the likely cause of any warning on its trajectory's energy.", "known_errors": ["Against 15 barriers of small molecules on Ru, Rh, Ir and NiAl, derived from measurements (three are those of functionals that match molecular beams, one of them RPBE), the mean absolute error was 0.41 eV (46% of the mean size) in rev-vdW-DF2, 0.50 (55%) in r²SCAN+rVV10, 0.35 (39%) in optB88-vdW and 0.16 (18%) in RPBE. On average rev-vdW-DF2 put the 7 from the gas 0.56 eV (77%) too low, the 5 splittings on the surface 0.29 eV (31%) too low and the 3 recombinations 0.28 eV (22%) too high. In rev-vdW-DF2, 29 differences between them of over 0.2 eV (0.87 on average) were 58% off, and 86% had the right sign. So rev-vdW-DF2 missed our pass mark (0.2 eV and 25%, with differences under 50% off and 85% right in sign). RPBE met it. Trends between faces are barely tested. No measured case had a halogen, a precursor or a large ligand, or was on Mo or a silicide.", "A random 162 steps were searched again on PET-MAD alone, about three times as hard and from another seed. In rev-vdW-DF2 its top was over 0.1 eV lower (about 14% of a typical barrier) in 24, and that much higher in 11. Only 10 of the lower ones were converged saddles that lead to the products, and those were at most 0.5 eV lower.", "As a test of the program alone, VASP made r²SCAN+rVV10 single points on the same structures for 1099 steps of smaller fragments without spin. Its barriers differed from our DFT code's by a mean 0.004 eV (0.6% of their mean size), and by at most 0.03."], "outcome": "The top is a saddle that was converged on DFT's forces, with a negative curvature along its mode. DFT relaxations from its two sides gave the structures before and after it. Those could stop at 0.05 eV/Å, so either may be a shelf and no true minimum.", "top_above_the_reactants_eV": {"rev-vdW-DF2": 0.49, "r²SCAN+rVV10": 0.45, "optB88-vdW": 0.43, "RPBE": 0.45, "range": "0.06 eV, 13% of their mean size (0.06 eV without RPBE)"}, "reaction_energy_eV": {"rev-vdW-DF2": -0.63, "r²SCAN+rVV10": -0.78, "optB88-vdW": -0.72, "RPBE": -0.73, "range": "0.15 eV, 21% of their mean size (0.15 eV without RPBE)", "signs": "agree"}, "rates": {"about": "By transition-state theory, at kT/h over the highest in free energy of the top and the two sides, with no tunnelling, diffusion or count of equivalent paths. Where two fragments meet, a constant is per site, and is to be multiplied by both coverages. The adsorbate's atoms vibrate harmonically on a rigid slab, with imaginary modes and those under 50 cm⁻¹ raised to that, which understates the entropy of what is loosely bound.", "°C": [200, 300, 400], "forward": {"rev-vdW-DF2_zero_point_change_to_the_top_eV": -0.05, "rev-vdW-DF2_prefactor_over_the_top_at_300_°C_per_s": "1.7e+13", "log10_rate_constant_per_s": {"rev-vdW-DF2": [8.5, 9.4, 10.0], "r²SCAN+rVV10": [8.9, 9.7, 10.3], "optB88-vdW": [9.1, 9.9, 10.4], "RPBE": [8.8, 9.6, 10.2], "range": [0.6, 0.5, 0.4], "range_without_RPBE": [0.6, 0.5, 0.4]}}, "backward": {"rev-vdW-DF2_zero_point_change_to_the_top_eV": -0.04, "rev-vdW-DF2_prefactor_over_the_top_at_300_°C_per_s": "3.2e+12", "log10_rate_constant_per_s": {"rev-vdW-DF2": [1.0, 3.0, 4.5], "r²SCAN+rVV10": [-0.2, 2.1, 3.6], "optB88-vdW": [0.7, 2.8, 4.3], "RPBE": [0.3, 2.5, 4.0], "range": [1.2, 0.9, 0.9], "range_without_RPBE": [1.2, 0.9, 0.9]}}}, "in_rev-vdW-DF2": {"apart": {"CHCCCO*": "C to 2 Ir (×3); C to 1 Ir", "CHCC*": "C to 2 Ir (×3)", "CO*": "C to 1 Ir"}, "along_the_path": {"before": {"eV_against_the_top_on_the_structures_mesh": -0.48, "parting_C4–C5_Å": 1.49, "bonded": "C to 2 Ir (×3); C to 1 Ir"}, "top": {"eV_against_the_top_on_the_structures_mesh": 0.0, "parting_C4–C5_Å": 2.04, "bonded": "C to 2 Ir (×3); C to 1 Ir"}, "after": {"eV_against_the_top_on_the_structures_mesh": -1.1, "parting_C4–C5_Å": 3.67, "bonded": "C to 2 Ir (×3); C to 1 Ir"}}, "at_the_top": {"bonds_to_the_slab_Å": {"C1–Ir(s)": [2.1, 2.11], "C3–Ir(s)": [2.24, 2.29], "C4–Ir(s)": [2.09, 2.15], "C5–Ir(s)": [1.98]}, "own_bonds_Å": {"C1–H2": 1.09, "C1–C3": 1.41, "C3–C4": 1.35, "C5–O6": 1.17}, "bader_charge_e": -0.66, "bader_charges_e": {"C1": -0.16, "H2": 0.11, "C3": -0.33, "C4": -0.16, "C5": 0.97, "O6": -1.08}, "work_function_eV": {"clean": 5.81, "with_it": 5.75}, "d_band_centre_of_the_bonded_atoms_when_clean_eV": -2.02, "largest_move_of_a_slab_atom_Å": 0.14, "wavenumbers_cm-1": "382i 45 137 255 273 330 345 383 396 412 497 570 729 895 1049 1562 1868 3041", "structure_Å": "C1 0.00 0.00 1.59; H2 0.57 0.01 2.53; C3 -1.40 -0.02 1.58; C4 -2.75 0.04 1.62; C5 -4.59 -0.78 1.93; O6 -4.89 -0.80 3.06; Ir(s) 0.44 -1.36 0.05; Ir(s) 0.42 1.39 0.07; Ir(s) -2.33 -1.40 0.09; Ir(s) -2.39 1.43 0.11; Ir(s) -5.07 -1.34 0.10"}}, "run_times": ["a search for a fragment's poses with the learned potential PET-MAD (86 atoms): 803 s on 16 vCPUs (Intel Xeon).", "a search for a step's saddles with the learned potential PET-MAD (86 atoms): 1,198 s on 16 vCPUs (Intel Xeon).", "rev-vdW-DF2 search for a saddle and its ends in our DFT code, with the learned potential PET-MAD choosing the steps (86 atoms): 3,588 s on 16 vCPUs (Intel Xeon).", "rev-vdW-DF2 relaxation of a slab in our DFT code (80 atoms): 58 s on 16 vCPUs (Intel Xeon).", "rev-vdW-DF2 single point on a slab in our DFT code, with a search for lower electronic states, 3 runs (80 to 86 atoms): 29 to 970 s each on 16 vCPUs (AMD EPYC, Intel Xeon).", "r²SCAN+rVV10 single point on a slab in our DFT code, with a search for lower electronic states, 2 runs (80 to 86 atoms): 193 to 290 s each on 16 vCPUs (AMD EPYC, Intel Xeon).", "optB88-vdW single point on a slab in our DFT code, with a search for lower electronic states, 2 runs (80 to 86 atoms): 49 to 159 s each on 16 vCPUs (AMD EPYC, Intel Xeon).", "RPBE single point on a slab in our DFT code, with a search for lower electronic states, 2 runs (80 to 86 atoms): 56 to 92 s each on 16 vCPUs (AMD EPYC, Intel Xeon).", "searches for saddles and their ends with a learned potential, and not DFT (86 atoms): 22 s on one shared H100.", "rev-vdW-DF2 force constants of an adsorbate by finite differences in our DFT code (86 atoms): 1,043 s on 16 vCPUs (Intel Xeon)."]}